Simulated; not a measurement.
{"formula": "YbCl3", "space_group": "P4_2/mnm", "property": "orbital make-up of the electronic states", "method": {"name": "r²SCAN+rVV10, with Löwdin's projections of the states", "program": "our DFT code", "known_error": "In our tests on 61 crystals, our DFT code and VASP agreed within 0.05 eV on a centre and 1 point on a share nine times in ten, but another choice of orbitals often changes a share by 10 to 60% of itself, and typically moves a centre by 0.1 eV, or by 0.3 for an early metal's d and 0.7 for a metal's p."}, "notes": ["Our DFT code projects the states on free atoms' orbitals, made orthogonal by Löwdin's method, and our own script averages over energy, so counts and shares are approximate.", "A shell's centre is the mean energy of the middle 80% of its filled states, over all its element's atoms, and its marks are the means around their 10% and 90% points. Its count includes its share of the bonds, so a formally empty shell has one too.", "Energies are from the valence-band top, and states are counted down to −12 eV, or −17 for Yb 5d and Cl 3p. A shell may have gaps between its marks, so its centre is a mean and needn't be a level. Weight in a distant band can pull a mark far out, and the centre too.", "The shares of the highest filled and the lowest empty state are means over any states that are degenerate with them. Those within 0.3 eV can differ, since a flatter band nearby can outweigh that state.", "The rest of the states lies in shells that aren't named, such as most elements' outer s, or in no orbital, as between the atoms. Most metals' empty p shells aren't projected on, so their neighbours' counts and shares take in part of that weight.", "The d shell of Yb is wide enough to take in part of the neighbours' states, so its weight in the filled states can be too high.", "These states are calculated without spin–orbit coupling, which would split Yb 4f.", "The remaining notes are on the crystal's structure and ground state.", "r²SCAN binds trivalent Yb too weakly, by about 0.6 eV for each Yb atom beyond its usual error, and divalent YbCl₂ by 0.4, in our tests against measurement. It also puts Yb's filled 4f levels too high, which narrows the gap of a compound of divalent Yb or closes it.", "Beside the open 4f shell of trivalent Ce, Eu or Yb, the gap in r²SCAN+rVV10 usually opens at the 4f levels, and was 4 to 8 times too narrow in our tests on five oxides.", "r²SCAN+rVV10 can choose the wrong magnetic order, or give one to a crystal that really has none."], "caution": "The crystal's structure or ground state is in some doubt; see the notes after the results.", "values": {"filled_shells": {"Yb 5d": {"electrons_per_atom": 1.8, "centre_eV": null, "lower_mark_eV": null, "upper_mark_eV": -1.1}, "Yb 4f": {"electrons_per_atom": 13.1, "centre_eV": -1.63, "lower_mark_eV": -2.5, "upper_mark_eV": -0.7}, "Cl 3p": {"electrons_per_atom": 5.4, "centre_eV": -1.46, "lower_mark_eV": -2.7, "upper_mark_eV": -0.4}}, "shares_within_0.3_eV_of_the_valence_band_top_percent": {"Cl 3p": 82, "Yb 4f": 16, "Yb 5d": 1, "the rest": 1}, "shares_within_0.3_eV_of_the_conduction_band_bottom_percent": {"Yb 4f": 85, "Cl 3p": 15, "the rest": 1}, "shares_of_the_highest_filled_state_percent": {"Cl 3p": 100}, "shares_of_the_lowest_empty_state_percent": {"Yb 4f": 87, "Cl 3p": 12, "the rest": 1}}, "structure": {"cell": {"a": 6.187, "c": 11.452}, "sites": [["Yb", "4e", 0, 0, 0.1707], ["Cl", "4f", 0.1959, 0.1959, 0], ["Cl", "8j", 0.2026, 0.2026, 0.3357]], "relaxed_in": "r²SCAN+rVV10", "starting_structure": "a guess, made by putting other elements into another crystal's structure, and relaxing or resizing it with learned potentials"}, "ground_state": {"method": "r²SCAN+rVV10", "program": "our DFT code", "energy_above_hull_meV_per_atom": 13, "magnetic_order": "antiferromagnetic", "kind_of_order_is_decided_in_this_method": false}, "notes_on_the_results": {"notes": ["Part of Yb 5d lies far down, among the s bands, which pull its lower mark down to −13.7 eV, and can pull its centre too, which comes out at −4.94 eV, so neither is given as a value.", "The remaining notes are on the crystal's structure and ground state.", "The crystal lies 13 meV per atom above another structure of this formula, one built by analogy with a form of YCl₃, in space group C2/m.", "The magnetic order is undecided, since the lowest states are too close to rank with confidence.", "The gap depends on the order: in r²SCAN+rVV10 and on the same k-points, another state, with a net moment of 1.0 μB per formula unit, has a gap that is 0.10 eV narrower."]}, "run_times": {"this_property": ["Our DFT code, r²SCAN+rVV10 single point with density of states (16 atoms, 75 k-points, 405-point k-mesh for the density of states, spin-polarised): 2.7 min on 16 vCPUs (Intel Xeon)."]}}